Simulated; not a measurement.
{"formula": "Sc3HfFe8", "space_group": "R3m", "property": "orbital make-up of the electronic states", "method": {"name": "r²SCAN, with Löwdin's projections of the states", "program": "our DFT code", "known_error": "In our tests on 61 crystals, our DFT code and VASP agreed within 0.05 eV on a centre and 1 point on a share nine times in ten, but another choice of orbitals often changes a share by 10 to 60% of itself, and typically moves a centre by 0.1 eV, or by 0.3 for an early metal's d and 0.7 for a metal's p."}, "notes": ["Our DFT code projects the states on free atoms' orbitals, made orthogonal by Löwdin's method, and our own script averages over energy, so counts and shares are approximate.", "A shell's centre is the mean energy of the middle 80% of its filled states, over all its element's atoms, and its marks are the means around their 10% and 90% points. Its count includes its share of the bonds, so a formally empty shell has one too.", "Energies are from the Fermi level, and states are counted down to −12 eV, or −17 for Sc 3d and Hf 5d. A shell may have gaps between its marks, so its centre is a mean and needn't be a level. Weight in a distant band can pull a mark far out, and the centre too.", "Densities of states are of both spins, and are converged to about 5%, except beside narrow peaks and in dips. Those at the Fermi level are averaged over about 0.1 eV, so beside a steep edge they take in its tail.", "The rest of the states lies in shells that aren't named, such as most elements' outer s, or in no orbital, as between the atoms. Most metals' empty p shells aren't projected on, so their neighbours' counts and shares take in part of that weight.", "The d shell of Sc is wide enough to take in part of the neighbours' states, so its weight in the filled states and at the Fermi level can be too high.", "These states are calculated without spin–orbit coupling, which would split Hf 5d.", "The remaining notes are on the crystal's structure and ground state.", "r²SCAN can give a metal moments that are too large, or that the real one lacks, and can choose the wrong order."], "structure": {"cell": {"a": 4.974, "c": 24.364}, "sites": [["Sc", "3a", 0, 0, 0], ["Sc", "3a", 0, 0, 0.1244], ["Sc", "3a", 0, 0, 0.4985], ["Hf", "3a", 0, 0, 0.6241], ["Fe", "3a", 0, 0, 0.3118], ["Fe", "3a", 0, 0, 0.8117], ["Fe", "9b", 0.1661, 0.8339, 0.8956], ["Fe", "9b", 0.1671, 0.8329, 0.3945]], "relaxed_in": "r²SCAN", "starting_structure": "a calculated one from the Alexandria database"}, "values": {"filled_shells": {"Sc 3d": {"electrons_per_atom": 2.0, "centre_eV": -1.5, "lower_mark_eV": -3.7, "upper_mark_eV": -0.3}, "Hf 5d": {"electrons_per_atom": 3.2, "centre_eV": -2.03, "lower_mark_eV": -4.0, "upper_mark_eV": -0.5}, "Fe 3d": {"electrons_per_atom": 6.8, "centre_eV": -2.08, "lower_mark_eV": -3.7, "upper_mark_eV": -0.6}}, "states_at_the_fermi_level_per_eV_per_atom": 0.28, "mean_states_per_eV_per_atom_in_ranges_from_the_fermi_level": {"−1.5 to 0 eV": 1.5, "−0.3 to 0 eV": 0.76, "0 to 0.3 eV": 0.23, "0 to 1.5 eV": 0.58}, "shares_at_the_fermi_level_percent": {"Fe 3d": 44, "Sc 3d": 17, "Hf 5d": 8, "the rest": 31}, "states_at_the_fermi_level_per_eV_per_atom_of_its_element": {"Sc 3d": 0.19, "Hf 5d": 0.27, "Fe 3d": 0.19}}, "ground_state": {"method": "r²SCAN", "program": "our DFT code", "energy_above_hull_meV_per_atom": 0, "magnetic_order": "ferrimagnetic"}, "notes_on_the_results": {"notes": ["Within 1.5 eV of the Fermi level the density of states, per eV and atom and averaged over about 0.1 eV, is highest (2.23) at −0.75 eV. It stays above half of that from −1.43 to −0.23 eV. Within 1.5 eV of the Fermi level it is lowest (0.21) at +0.15 eV."]}, "run_times": {"this_property": ["Our DFT code, r²SCAN single point with density of states (12 atoms, 9×9×9 k-mesh, 16×16×16 k-mesh for the density of states, spin-polarised): 3.5 min on 16 vCPUs (AMD EPYC)."]}}